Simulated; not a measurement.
{"step": "CH2CHC* + O* → CHCHC* + OH*", "face": "Rh(111)", "about": "Part of a network of reactions for the thermal atomic layer deposition of Rh on itself. The slab was cut from the crystal at rev-vdW-DF2's lattice (a = 3.811 Å), and is 6.6 Å thick, with its lowest 50% of atoms held. In rev-vdW-DF2's tests of this slab with Cl, CO and an adatom, a finer k-mesh than the energies' moved an energy of adsorption by up to 0.01 eV (0.6%), a wider cell (where the site was the same) by 0.04 eV (2.1%), and more held layers by 0.06 eV (3.0%), where the percentages are of those energies' mean size. The clean slab has no moment in rev-vdW-DF2, but r²SCAN+rVV10 has a magnetic state that is 3 meV an atom lower, which isn't used.", "method": "Plane-wave PAW DFT in our DFT code. rev-vdW-DF2 made the structures and vibrations, from starts that learned potentials proposed, and r²SCAN+rVV10, optB88-vdW and RPBE are single points on those structures. optB88-vdW is close kin to rev-vdW-DF2, so their agreement shows little, and RPBE has no dispersion, so it binds large fragments too weakly. A star marks what is adsorbed. Each fragment is alone in its cell on a clean face, where a film that grows is crowded and rough. Energies are electronic, with no zero-point energy unless they say so. The slab is Rh64, with its lowest 32 atoms held, in a cell of 1.01 nm² by 22.5 Å, with a dipole correction. Its k-mesh is 2×2 shifted for structures and 3×3 shifted for energies, which are extrapolated from a Gaussian smearing of 0.2 eV. Each energy had a search for lower electronic states. rev-vdW-DF2's also tested for a magnet, and the other methods have spin only where it found one. Wavenumbers are with the slab held still, so by the reduced mass the stretch of a bond to one of its atoms is too low, by up to about half where that atom is much the lighter. Reactants and products are each at their lowest found, and apart, from runs that aren't among those timed here. Atoms count as bonded within 1.22 times the sum of their covalent radii plus 0.1 Å, and hollows of different stacking aren't told apart.", "search": "The learned potential PET-MAD began 18 scans and 40 guesses with the bonds half made, and refined the lowest, which it also tried at 24 other places. Another learned potential climbed from 32 copies of the lowest tops. DFT tried 3 of the lowest paths, and a lower one may exist. Moves between sites and conformers are taken to be faster than the step. One calculator jumped between all these structures, which is the likely cause of any warning on its trajectory's energy.", "known_errors": ["Against 15 barriers of small molecules on Ru, Rh, Ir and NiAl, derived from measurements (three are those of functionals that match molecular beams, one of them RPBE), the mean absolute error was 0.41 eV (46% of the mean size) in rev-vdW-DF2, 0.50 (55%) in r²SCAN+rVV10, 0.35 (39%) in optB88-vdW and 0.16 (18%) in RPBE. On average rev-vdW-DF2 put the 7 from the gas 0.56 eV (77%) too low, the 5 splittings on the surface 0.29 eV (31%) too low and the 3 recombinations 0.28 eV (22%) too high. In rev-vdW-DF2, 29 differences between them of over 0.2 eV (0.87 on average) were 58% off, and 86% had the right sign. So rev-vdW-DF2 missed our pass mark (0.2 eV and 25%, with differences under 50% off and 85% right in sign). RPBE met it. Trends between faces are barely tested. No measured case had a halogen, a precursor or a large ligand, or was on Mo or a silicide.", "A random 162 steps were searched again on PET-MAD alone, about three times as hard and from another seed. In rev-vdW-DF2 its top was over 0.1 eV lower (about 14% of a typical barrier) in 24, and that much higher in 11. Only 10 of the lower ones were converged saddles that lead to the products, and those were at most 0.5 eV lower.", "As a test of the program alone, VASP made r²SCAN+rVV10 single points on the same structures for 1099 steps of smaller fragments without spin. Its barriers differed from our DFT code's by a mean 0.004 eV (0.6% of their mean size), and by at most 0.03."], "outcome": "The top is a saddle that was converged on DFT's forces, with a negative curvature along its mode. DFT relaxations from its two sides gave the structures before and after it. Those could stop at 0.05 eV/Å, so either may be a shelf and no true minimum.", "top_above_the_reactants_eV": {"rev-vdW-DF2": 1.34, "r²SCAN+rVV10": 1.41, "optB88-vdW": 1.4, "RPBE": 1.42, "range": "0.08 eV, 6% of their mean size (0.07 eV without RPBE)"}, "reaction_energy_eV": {"rev-vdW-DF2": 0.31, "r²SCAN+rVV10": 0.2, "optB88-vdW": 0.38, "RPBE": 0.45, "range": "0.25 eV, 75% of their mean size (0.18 eV without RPBE)", "signs": "agree"}, "rates": {"about": "By transition-state theory, at kT/h over the highest in free energy of the top and the two sides, with no tunnelling, diffusion or count of equivalent paths. Where two fragments meet, a constant is per site, and is to be multiplied by both coverages. The adsorbate's atoms vibrate harmonically on a rigid slab, with imaginary modes and those under 50 cm⁻¹ raised to that, which understates the entropy of what is loosely bound.", "°C": [200, 300, 400], "forward": {"rev-vdW-DF2_zero_point_change_to_the_top_eV": -0.15, "rev-vdW-DF2_prefactor_over_the_top_at_300_°C_per_s": "8.2e+12", "log10_rate_constant_per_s": {"rev-vdW-DF2": [0.2, 2.5, 4.1], "r²SCAN+rVV10": [-0.5, 1.9, 3.6], "optB88-vdW": [-0.4, 2.0, 3.6], "RPBE": [-0.7, 1.7, 3.4], "range": [0.9, 0.8, 0.7], "range_without_RPBE": [0.7, 0.6, 0.5]}}, "backward": {"rev-vdW-DF2_zero_point_change_to_the_top_eV": -0.12, "rev-vdW-DF2_prefactor_over_the_top_at_300_°C_per_s": "3.7e+12", "log10_rate_constant_per_s": {"rev-vdW-DF2": [2.9, 4.6, 5.8], "r²SCAN+rVV10": [1.0, 3.0, 4.4], "optB88-vdW": [3.0, 4.7, 5.9], "RPBE": [3.5, 5.1, 6.2], "range": [2.5, 2.1, 1.8], "range_without_RPBE": [2.0, 1.7, 1.5]}}}, "in_rev-vdW-DF2": {"apart": {"CH2CHC*": "C to 3 Rh; C to 1 Rh (×2)", "O*": "O to 3 Rh", "CHCHC*": "C to 3 Rh; C to 1 Rh; C to 2 Rh", "OH*": "O to 3 Rh"}, "along_the_path": {"before": {"eV_against_the_top_on_the_structures_mesh": -1.23, "parting_C4–H5_Å": 1.1, "forming_H5–O7_Å": 2.46, "bonded": "C to 3 Rh; C to 1 Rh (×2); O to 3 Rh"}, "top": {"eV_against_the_top_on_the_structures_mesh": 0.0, "parting_C4–H5_Å": 1.41, "forming_H5–O7_Å": 1.24, "bonded": "C to 3 Rh; C to 1 Rh (×2); O to 2 Rh"}, "after": {"eV_against_the_top_on_the_structures_mesh": -0.84, "parting_C4–H5_Å": 2.63, "forming_H5–O7_Å": 0.98, "bonded": "C to 3 Rh; C to 1 Rh; C to 2 Rh; O to 2 Rh"}}, "at_the_top": {"bonds_to_the_slab_Å": {"C1–Rh(s)": [1.95, 1.98, 2.0], "C2–Rh(s)": [2.27], "C4–Rh(s)": [2.06], "O7–Rh(s)": [2.01, 2.08]}, "own_bonds_Å": {"C1–C2": 1.44, "C2–H3": 1.1, "C2–C4": 1.44, "C4–H6": 1.1, "H5–O7": 1.24}, "bader_charge_e": -0.96, "bader_charges_e": {"C1": -0.34, "C2": -0.05, "H3": 0.07, "C4": -0.25, "H5": 0.39, "H6": 0.05, "O7": -0.83}, "work_function_eV": {"clean": 5.43, "with_it": 5.1}, "d_band_centre_of_the_bonded_atoms_when_clean_eV": -1.77, "largest_move_of_a_slab_atom_Å": 0.18, "wavenumbers_cm-1": "1563i 151 250 285 334 395 450 485 498 517 651 735 841 1000 1044 1106 1141 1272 1295 3003 3025", "structure_Å": "C1 0.00 0.00 1.20; C2 -1.09 -0.05 2.14; H3 -1.10 -0.78 2.95; C4 -2.07 1.01 2.07; H5 -1.27 2.17 1.98; H6 -2.85 1.00 2.84; O7 -0.39 2.94 1.56; Rh(s) -1.39 -0.86 0.05; Rh(s) 1.40 -0.82 0.12; Rh(s) 0.06 1.60 0.04; Rh(s) -2.72 1.52 0.18; Rh(s) -1.34 3.87 0.05"}}, "run_times": ["a search for a fragment's poses with the learned potential PET-MAD (70 atoms): 387 s on 16 vCPUs (AMD EPYC).", "a search for a step's saddles with the learned potential PET-MAD (71 atoms): 1,450 s on 16 vCPUs (AMD EPYC).", "rev-vdW-DF2 search for a saddle and its ends in our DFT code, with the learned potential PET-MAD choosing the steps (71 atoms): 745 s on 16 vCPUs (AMD EPYC).", "rev-vdW-DF2 relaxation of a slab in our DFT code (64 atoms): 27 s on 16 vCPUs (AMD EPYC).", "rev-vdW-DF2 single point on a slab in our DFT code, with a search for lower electronic states, 3 runs (64 to 71 atoms): 21 to 383 s each on 16 vCPUs (AMD EPYC).", "r²SCAN+rVV10 single point on a slab in our DFT code, with a search for lower electronic states, 2 runs (64 to 71 atoms): 103 to 169 s each on 16 vCPUs (AMD EPYC).", "optB88-vdW single point on a slab in our DFT code, with a search for lower electronic states, 2 runs (64 to 71 atoms): 43 to 70 s each on 16 vCPUs (AMD EPYC).", "RPBE single point on a slab in our DFT code, with a search for lower electronic states, 2 runs (64 to 71 atoms): 26 to 54 s each on 16 vCPUs (AMD EPYC).", "searches for saddles and their ends with a learned potential, and not DFT (71 atoms): 18 s on one shared H100.", "rev-vdW-DF2 force constants of an adsorbate by finite differences in our DFT code, 2 runs (71 atoms): 300 to 386 s each on 16 vCPUs (AMD EPYC)."]}